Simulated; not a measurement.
{"formula": "ScPO4·2H2O", "space_group": "P2_1/c", "property": "large polarons", "method": {"name": "r²SCAN, by Fröhlich's model and Feynman's solution of it, from the band masses, the Born charges and the vibrations at Γ", "program": "dft", "known_error": "In our tests on six simple semiconductors and halides, the electrons' coupling lay within 20% of the value that follows from measurements in five (listed by Devreese, arXiv:cond-mat/0004497) and was half of it in CuCl (whose measured phonon we took from memory), and holes, edges of d or f bands and compounds of Pb, Bi or Po weren't tested."}, "notes": ["Masses are in electron masses, at the polar phonons' energy from each band edge, and α is the Fröhlich coupling. The model leaves out short-range forces, which can trap a carrier whatever its α.", "Here k is in the reciprocal vectors of the cell that is given.", "The remaining notes are on the crystal's structure and ground state.", "The gap in r²SCAN is typically 20 to 30% too narrow, by our tests."], "caution": "Some of these results are doubtful; see the notes after them.", "values": {"electron_frohlich_coupling": null, "electron_polaron_binding_meV": null, "electron_polaron_mass_m_e": null, "hole_frohlich_coupling": 6.97, "hole_polaron_binding_meV": null, "hole_polaron_mass_m_e": null, "mean_longitudinal_polar_phonon_meV": 80}, "structure": {"cell": {"a": 5.423, "b": 10.295, "c": 10.239, "beta": 119.6}, "sites": [["Sc", "4e", 0.1201, 0.1733, 0.2047], ["H", "4e", 0.0959, 0.0435, 0.7543], ["H", "4e", 0.3607, 0.1616, 0.5248], ["H", "4e", 0.3599, 0.5454, 0.2899], ["H", "4e", 0.412, 0.6897, 0.0226], ["P", "4e", 0.269, 0.6457, 0.6792], ["O", "4e", 0.0783, 0.6777, 0.747], ["O", "4e", 0.1454, 0.7046, 0.5212], ["O", "4e", 0.1601, 0.5475, 0.2639], ["O", "4e", 0.2935, 0.497, 0.6735], ["O", "4e", 0.4023, 0.1495, 0.4432], ["O", "4e", 0.4347, 0.2046, 0.7188]], "relaxed_in": "r²SCAN", "starting_structure": "a measured one from the Crystallography Open Database"}, "ground_state": {"method": "r²SCAN", "program": "dft", "energy_above_hull_meV_per_atom": 3, "magnetic_order": "none"}, "notes_on_the_results": {"notes": ["ε∞ is 2.63 and ε₀ is 6.49, and 1/ε∞ − 1/ε₀, as a mean over directions, is 0.226. The longitudinal polar modes that screen most lie between 44 and 140 meV. One mean stands for them only roughly.", "Electrons, at Γ: the conductivity mass is 6.8, and α uses ⟨√m⟩² = 8.8. Summed over the polar modes, α is 9.29, and with a mean phonon of 80 meV the length √(ħ/2mω) is 2.3 Å. The polaron is bound by 970 meV, and its mass is 2400. With the band's anisotropy, the coupling is taken to add to the polaron's mass as α = 12.52 would in a round band. By direction and band, the masses run from about 2.6 to 20 or more, so one mass stands for them only roughly. The polaron's binding and mass are unsure, since so strongly coupled a carrier may well trap itself and hop, which a large polaron's model doesn't describe. None of these numbers for the electrons counts as a value, since in r²SCAN another valley at a point near k = (0.5, 0, 0), or a flat stretch of the band, lies within 0.05 eV of their edge, and the model leaves that out.", "Holes, at Γ: the conductivity mass is 4.1, and α uses ⟨√m⟩² = 5.0. Summed over the polar modes, α is 6.97, and with a mean phonon of 81 meV the length √(ħ/2mω) is 3.1 Å. The polaron is bound by 653 meV, and its mass is 200. With the band's anisotropy, the coupling is taken to add to the polaron's mass as α = 8.61 would in a round band. By direction and band, the masses run from about 2.1 to 18 or more, so one mass stands for them only roughly. The polaron's binding and mass count as no value, since so strongly coupled a carrier may well trap itself and hop, which a large polaron's model doesn't describe."]}, "run_times": {"this_property": ["r²SCAN DFPT Γ-point phonons, permittivity and Born charges with their ground state (48 atoms, 24 k-points, further k-points of its own for the field's response): 2.9 min on 16 vCPUs (Intel Xeon).", "r²SCAN single point with band energies, 4 runs (48 atoms, 24 k-points): from 10 s (bands at 15 k-points) to 45 s (bands at 105 k-points) on 16 vCPUs (Intel Xeon), summing to 83 s.", "Together these used 69 vCPU-minutes."]}}